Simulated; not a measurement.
{"formula": "La2Pt3GaAl4", "space_group": "P-4m2", "property": "optical response and colour of a metal", "method": {"name": "r²SCAN", "program": "dft", "known_error": "In our tests on 21 metals, its reflectance near 633 nm missed the measured one by 4 percentage points in the median, but by 19 to 28 in copper, TiN and AuAl₂, and in an earlier test by 38 in VN."}, "notes": ["The spectrum is that of independent particles, without local fields or spin–orbit coupling. The free electrons' damping isn't calculated, but taken as 0.1 eV. The transitions between bands are smeared by 0.1 eV, and their lifetimes, which would smooth peaks and dips, are left out.", "A reflectance is a flat surface's at normal incidence, and the colour is that of its mirror reflection in daylight. They and ε are means over polarisations. The film is free-standing and has that mean ε, and the sunlight is AM1.5G. The sphere is far smaller than the wavelength, and a value for a range is a mean over photon energy.", "r²SCAN misplaces the f levels of La, so the transitions from or to them are unreliable.", "The lowest plasmon is taken as the first energy at which ε₁ rises through zero with an ε₂ under 2, or under 5 if that zero is sharp. The strongest peak of energy loss can lie far higher. Over 8 eV ε₁ often grazes zero, so the plasmon can be many eV wide, and another zero could have counted. Its energy hasn't been tested against measurement."], "structure": {"cell": {"a": 4.35, "c": 10.423}, "sites": [["La", "2g", 0, 0.5, 0.2483], ["Pt", "1a", 0, 0, 0], ["Pt", "2g", 0, 0.5, 0.6268], ["Ga", "1b", 0.5, 0.5, 0], ["Al", "1c", 0.5, 0.5, 0.5], ["Al", "1d", 0, 0, 0.5], ["Al", "2g", 0, 0.5, 0.866]], "relaxed_in": "r²SCAN", "starting_structure": "a calculated one from the Alexandria database"}, "values": {"unscreened_plasma_energy_of_free_electrons_eV": 4.24, "least_unscreened_plasma_energy_over_polarisations_eV": 2.51, "polarisation_of_plasmon_and_onset": "across c", "lowest_plasmon_eV": 14.15, "interband_onset_eV": null, "reflectance_percent": {"450 nm": 51, "550 nm": 52, "633 nm": 62, "650 nm": 64}, "permittivity_at_633_nm": {"ε1": -8.5, "ε2": 15}, "interband_ε2": {"0.5 eV": 79, "0.75 eV": 47, "1 eV": 28, "1.25 eV": 21, "1.5 eV": 25, "2 eV": 13, "3 eV": 8.4, "5 eV": 7.9}, "plasmonic_quality_−ε1/ε2_at_633_nm": 0.58, "colour_CIELAB": {"L*": 78, "a*": 6, "b*": 3, "C*": 6}, "sunlight_absorbed_by_an_opaque_piece_percent": 39, "daylight_through_a_10_nm_film_percent": 33, "width_of_hyperbolic_range_eV": 0.0, "absorption_of_a_small_sphere_in_water_um2_per_um3": {"400 to 700 nm": 22, "700 to 1350 nm": 5.4}, "mean_interband_ε2_from_800_to_2500_nm": 36}, "ground_state": {"method": "r²SCAN", "program": "dft", "energy_above_hull_meV_per_atom": 34, "magnetic_order": "none"}, "notes_on_the_results": {"notes": ["The free electrons' plasma energy is 4.24 eV (4.9 across c and 2.5 along c). The plasmon is given for light polarised across c, where the crystal conducts best. That polarisation's ε₁ first rises through zero at 3.52 eV, but with an ε₂ of 8.2 that is too damped to count as a plasmon. The lowest zero that is sharp, or has little loss, is the plasmon at 14.15 eV.", "For light polarised across c, the ε₂ of the transitions between bands is already over 1 at 0.3 eV, the lowest energy that is looked at, so no onset is given. A clear window, in which it stays under 1 just above the plasmon, is looked for only where the plasmon lies under 5 eV.", "At 633 nm, depending on the polarisation, it reflects 59% across c and 68% along c, a contrast of 9 points.", "The absorption of a small sphere of it in water has no strong, clear peak between 0.5 and 5 eV, but rises to 62 μm² per μm³ by 5 eV. The sphere's plasmon needs ε₁ near −3.5 and a small ε₂.", "From 3.02 eV to 3.51 eV, ε₁ is negative for one polarisation and positive for another, and that is the widest of several such stretches. But to count as hyperbolic it has to be larger in size than ε₂ in both, and no such range is 0.05 eV wide. Within that stretch it comes nearest at 3.11 eV, where ε is −1.5 + 8.1i across c and 1.4 + 7.9i along c."]}, "run_times": {"this_property": ["r²SCAN single point with independent-particle optics (10 atoms, 294 k-points, 147-point k-mesh for the optics, 150 bands, k·p interpolation between the k-points): 71 s on 4 vCPUs (AMD EPYC)."]}}